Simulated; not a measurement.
{"material": "amorphous SiO₂/largely crystalline HfO₂ with an oxide layer of 75% Ac and 25% Mg", "family": "dipole layers between amorphous silica and largely crystalline hafnia", "design": {"dopant": "Mg", "codopant": "Ac", "share": 75}, "added_cations_1e14_per_cm2": {"Ac": 5.44, "Mg": 1.81}, "method": "Learned potentials made this structure. NEP89 quenched the two films, and PET-MAD relaxed them, and then, with every mass set to 25 u, melted the middle of the stack at 5000 K, held it at 3200 K for 4.5 ps, cooled it to 1400 K in 9 ps and then to 100 K, and relaxed it. r²SCAN at 500 eV (PAW, Γ point, dipole correction) then relaxed it for up to 12 steps, towards 0.12 eV/Å. Atoms tagged 0 stayed where the potentials put them, and those tagged 2 moved as one body. The undoped stacks' and crystalline oxides' values were calculated beforehand in the DFT code, with the same PAW files. A threshold shift is the vacuum step of a blank, which is the same stack with a layer of HfO₂, less this stack's.", "check_against_measurements": "This method missed its check: for six elements, differences between mean shifts were 0.32 V off, where 0.25 was allowed and predicting no change gives 0.44. That supports a large change's direction, and not its size. The other quantities are unchecked. No measured shift was compared for Ac.", "limits": "There is no silicon channel, gate metal or fixed charge, and the layer was put at the interface by hand. The potentials have no explicit long-range electrostatics. PET-MAD's energies favour large dipoles more than r²SCAN's do, so it probably exaggerates differences between layers. The slab's free faces can set its gap. The melt's height is fixed by an assumed volume for each oxide, which the added thickness mostly repeats.", "note": "This is one small glass. Its step scatters from glass to glass by 0.6 to 1.2 V, depending on the layer, so only the mean of many is a prediction. A state's shares are as the DFT code divides it among the atoms, and another division would give other shares.", "zero_of_the_shifts": "The blank only adds HfO₂ to HfO₂, which should shift nothing, yet its vacuum step lies 0.26 ± 0.05 V from that of the stack with no layer, for an unknown cause. So the zero of these shifts is unsure by about that much, and those from the blank were mostly more negative than the measured ones.", "threshold_shift_of_all_cells_V": {"mean": -0.437, "standard_error": 0.076, "cells": 127, "mean_from_the_stack_with_no_layer": -0.168}, "r2SCAN": {"vacuum_step_hafnia_less_silica_eV": -1.926, "slab_gap_eV": 3.517, "highest_filled_state_shares": {"O": 0.94, "Si": 0.0, "Hf": 0.03, "Ac": 0.02, "Mg": 0.0}, "lowest_empty_state_shares": {"O": 0.44, "Si": 0.0, "Hf": 0.55, "Ac": 0.01, "Mg": 0.0}, "threshold_shift_V": 0.334, "largest_force_left_eV_per_angstrom": 0.049, "dopants": {"Ac": {"effective_coordination_number": 5.61, "oxygen_bond_angstrom": 2.511, "share_of_its_oxygens_on_Si": 0.43, "share_of_its_oxygens_on_Hf": 0.63}, "Mg": {"effective_coordination_number": 4.3, "oxygen_bond_angstrom": 2.028, "share_of_its_oxygens_on_Si": 0.33, "share_of_its_oxygens_on_Hf": 0.67}}, "Si_O_Si_bridges": 41, "oxygens_on_one_Si": 14, "O_O_bonds": 0}, "structure_from_the_learned_potentials": {"cell_angstrom": [10.5, 10.5, 29.0], "elements": "O O O Si O Si O Si O O O Si Si O Si O Si O O Si O O O Si Si O O O Si Si O Si O Si O Si O Si O Si O O Si O Si O O O O Si O O O O O O O O O O Si O Si O Si O O O O O Si O O O O O Hf O Hf Hf Hf Hf O O O O Hf O O Hf O O Hf O O Hf O O Hf O O O Hf O O O O Hf O Hf Hf O O O Hf O Hf O Hf O Hf O O Hf O O O O O O O O O O Hf Hf O Hf O Hf O O Hf O O Ac O Mg O O Ac Ac Ac Ac O O O Mg O Ac O O O", "tags": "0001011001011100000101101101110001101010100110110100101011000011010100011111211122112121222222122211211121212212221112121112222121121121221221121111111111111111111", "positions_angstrom": [[5.747, 2.725, 7.477], [1.735, 3.892, 5.509], [0.318, 4.396, 7.655], [6.263, 3.046, 9.01], [6.294, 5.914, 7.338], [5.273, 5.435, 14.326], [3.55, 4.064, 11.94], [0.259, 4.372, 6.028], [9.318, 0.576, 5.247], [5.868, 2.604, 12.409], [5.131, 6.697, 5.242], [10.08, 9.853, 13.775], [0.791, 4.915, 9.093], [2.082, 4.136, 9.665], [8.843, 1.992, 5.907], [10.344, 5.91, 5.625], [7.461, 5.685, 8.44], [9.013, 8.357, 5.887], [1.593, 8.544, 7.611], [7.809, 6.08, 16.31], [6.5, 4.325, 5.286], [5.734, 9.338, 9.623], [10.306, 8.295, 13.381], [5.953, 2.95, 5.888], [1.548, 8.041, 9.154], [6.49, 5.699, 15.398], [3.918, 0.04, 8.474], [10.066, 4.614, 10.149], [9.98, 3.872, 11.605], [4.352, 8.989, 8.79], [9.634, 3.344, 5.417], [9.035, 6.769, 6.089], [1.346, 0.962, 8.28], [2.412, 3.311, 11.022], [6.27, 1.813, 15.166], [6.416, 5.857, 5.708], [0.622, 8.791, 10.196], [2.049, 9.017, 6.128], [6.359, 1.533, 9.674], [10.226, 0.905, 8.31], [7.372, 6.462, 9.83], [4.352, 7.884, 7.58], [3.193, 3.701, 6.237], [1.202, 6.469, 9.108], [5.188, 3.929, 11.779], [0.735, 9.336, 5.271], [3.117, 8.418, 9.743], [5.413, 3.888, 10.152], [9.304, 1.963, 7.476], [6.195, 0.152, 10.552], [8.743, 6.346, 7.662], [9.842, 10.011, 7.584], [7.745, 0.04, 11.163], [4.4, 3.028, 5.324], [0.939, 10.162, 14.618], [3.531, 5.275, 6.718], [4.47, 6.828, 14.295], [7.567, 6.197, 17.954], [7.236, 1.981, 5.572], [2.794, 10.474, 6.236], [9.833, 9.723, 5.983], [7.792, 6.409, 5.134], [9.112, 0.917, 11.256], [3.202, 1.687, 13.759], [3.943, 6.858, 6.344], [9.868, 0.999, 9.857], [7.516, 4.09, 8.756], [10.161, 0.208, 12.288], [2.828, 7.73, 5.531], [3.059, 2.506, 7.359], [2.815, 0.906, 7.589], [5.793, 5.117, 12.76], [1.921, 5.17, 15.762], [3.005, 8.715, 12.95], [9.262, 4.87, 12.613], [5.312, 9.884, 14.574], [0.371, 5.636, 23.436], [1.015, 3.379, 11.944], [8.747, 2.428, 18.376], [0.245, 10.179, 19.98], [2.122, 8.3, 22.331], [7.369, 5.637, 23.436], [7.229, 3.709, 18.365], [6.713, 7.95, 12.585], [7.371, 6.889, 21.852], [9.195, 8.808, 20.277], [9.12, 8.3, 22.334], [2.123, 6.012, 19.398], [7.368, 4.165, 22.048], [5.617, 3.049, 22.338], [0.369, 9.415, 22.048], [9.118, 4.489, 23.863], [7.371, 0.384, 23.442], [7.368, 1.638, 21.86], [5.554, 9.948, 20.281], [0.37, 0.383, 23.442], [5.624, 9.737, 23.864], [2.12, 4.487, 23.866], [2.39, 3.331, 14.805], [4.208, 0.563, 17.824], [7.372, 9.418, 22.045], [4.591, 2.752, 19.617], [7.523, 5.105, 19.753], [7.023, 1.075, 18.446], [5.615, 1.681, 23.814], [9.318, 6.175, 19.769], [2.118, 6.929, 23.804], [0.403, 4.777, 19.677], [5.62, 6.932, 23.806], [3.868, 5.636, 23.434], [5.083, 1.252, 13.649], [3.866, 4.163, 22.046], [9.118, 9.735, 23.866], [9.121, 1.679, 23.814], [2.315, 6.366, 17.271], [9.063, 3.642, 20.255], [4.979, 8.454, 13.283], [2.117, 1.677, 23.817], [9.269, 7.621, 18.304], [5.617, 4.491, 23.86], [4.125, 0.762, 19.779], [5.621, 5.268, 20.236], [3.908, 5.076, 17.829], [2.118, 3.046, 22.341], [0.369, 6.888, 21.851], [3.87, 6.889, 21.851], [2.122, 9.734, 23.861], [8.766, 4.829, 15.92], [9.122, 6.93, 23.808], [0.009, 3.59, 18.126], [2.038, 3.576, 20.281], [0.37, 1.636, 21.859], [2.773, 2.385, 16.413], [2.392, 8.112, 16.291], [9.118, 3.048, 22.34], [3.746, 4.729, 19.804], [3.867, 1.638, 21.859], [5.622, 8.3, 22.332], [9.295, 0.916, 19.658], [3.872, 0.384, 23.442], [3.874, 9.416, 22.048], [0.197, 9.243, 18.222], [7.473, 10.204, 19.808], [0.37, 4.163, 22.049], [9.01, 2.49, 11.726], [2.108, 10.297, 11.485], [7.654, 8.955, 18.313], [1.714, 8.245, 14.373], [8.716, 10.451, 14.346], [0.412, 3.154, 14.902], [2.045, 0.064, 16.829], [5.14, 2.946, 17.153], [8.595, 2.854, 14.475], [7.278, 10.134, 16.226], [8.86, 1.686, 16.563], [2.843, 1.834, 10.704], [5.177, 0.009, 11.851], [0.115, 4.573, 16.396], [0.289, 6.284, 17.62], [8.602, 7.144, 11.672], [4.416, 4.157, 14.832], [2.191, 0.101, 19.707], [8.495, 7.558, 16.173]]}, "structure_after_r2SCAN": {"cell_angstrom": [10.5, 10.5, 29.0], "elements": "O O O Si O Si O Si O O O Si Si O Si O Si O O Si O O O Si Si O O O Si Si O Si O Si O Si O Si O Si O O Si O Si O O O O Si O O O O O O O O O O Si O Si O Si O O O O O Si O O O O O Hf O Hf Hf Hf Hf O O O O Hf O O Hf O O Hf O O Hf O O Hf O O O Hf O O O O Hf O Hf Hf O O O Hf O Hf O Hf O Hf O O Hf O O O O O O O O O O Hf Hf O Hf O Hf O O Hf O O Ac O Mg O O Ac Ac Ac Ac O O O Mg O Ac O O O", "tags": "0001011001011100000101101101110001101010100110110100101011000011010100011111211122112121222222122211211121212212221112121112222121121121221221121111111111111111111", "positions_angstrom": [[5.747, 2.725, 7.477], [1.735, 3.892, 5.509], [0.318, 4.396, 7.655], [6.253, 3.059, 9.005], [6.294, 5.914, 7.338], [4.975, 5.431, 14.229], [3.498, 4.104, 11.861], [0.259, 4.372, 6.028], [9.318, 0.576, 5.247], [5.782, 2.583, 12.356], [5.131, 6.697, 5.242], [9.927, 9.854, 13.709], [0.761, 4.951, 9.086], [2.066, 4.183, 9.614], [8.843, 1.992, 5.907], [10.344, 5.91, 5.625], [7.461, 5.685, 8.44], [9.013, 8.357, 5.887], [1.593, 8.544, 7.611], [7.483, 6.08, 16.192], [6.5, 4.325, 5.286], [5.74, 9.328, 9.565], [10.122, 8.283, 13.352], [5.953, 2.95, 5.888], [1.527, 8.063, 9.159], [6.12, 5.708, 15.371], [3.918, 0.04, 8.474], [10.042, 4.631, 10.138], [9.952, 3.86, 11.578], [4.328, 8.982, 8.791], [9.634, 3.344, 5.417], [9.035, 6.769, 6.089], [1.346, 0.962, 8.28], [2.402, 3.321, 10.934], [5.957, 1.806, 15.049], [6.416, 5.857, 5.708], [0.558, 8.826, 10.145], [2.049, 9.017, 6.128], [6.331, 1.544, 9.65], [10.226, 0.905, 8.31], [7.318, 6.459, 9.81], [4.352, 7.884, 7.58], [3.193, 3.701, 6.237], [1.162, 6.498, 9.094], [5.125, 3.926, 11.733], [0.735, 9.336, 5.271], [3.093, 8.422, 9.735], [5.4, 3.917, 10.119], [9.304, 1.963, 7.476], [6.136, 0.149, 10.494], [8.743, 6.346, 7.662], [9.842, 10.011, 7.584], [7.679, 0.04, 11.111], [4.4, 3.028, 5.324], [0.818, 10.16, 14.488], [3.531, 5.275, 6.718], [4.181, 6.817, 14.093], [7.215, 6.217, 17.822], [7.236, 1.981, 5.572], [2.794, 10.474, 6.236], [9.833, 9.723, 5.983], [7.792, 6.409, 5.134], [9.032, 0.921, 11.204], [2.959, 1.692, 13.539], [3.943, 6.858, 6.344], [9.871, 1.0, 9.85], [7.516, 4.09, 8.756], [10.044, 0.206, 12.247], [2.828, 7.73, 5.531], [3.059, 2.506, 7.359], [2.815, 0.906, 7.589], [5.702, 5.085, 12.755], [1.567, 5.143, 15.599], [2.805, 8.716, 12.776], [9.239, 4.833, 12.607], [5.039, 9.874, 14.442], [-0.062, 5.812, 23.298], [0.997, 3.336, 11.872], [8.338, 2.471, 18.235], [-0.187, 10.228, 19.821], [1.689, 8.476, 22.194], [6.937, 5.813, 23.298], [6.811, 3.748, 18.232], [6.53, 7.958, 12.536], [6.938, 7.065, 21.715], [8.777, 8.881, 20.15], [8.687, 8.476, 22.196], [1.765, 6.065, 19.256], [6.935, 4.341, 21.91], [5.184, 3.225, 22.2], [-0.064, 9.591, 21.911], [8.686, 4.665, 23.726], [6.938, 0.56, 23.304], [6.935, 1.814, 21.723], [5.145, 9.943, 20.159], [-0.063, 0.56, 23.305], [5.192, 9.913, 23.726], [1.687, 4.663, 23.728], [2.056, 3.294, 14.606], [3.813, 0.574, 17.789], [6.94, 9.594, 21.907], [4.153, 2.786, 19.489], [7.112, 5.14, 19.604], [6.621, 1.105, 18.296], [5.182, 1.857, 23.677], [8.911, 6.242, 19.663], [1.685, 7.105, 23.666], [0.003, 4.876, 19.459], [5.187, 7.108, 23.668], [3.436, 5.812, 23.296], [4.834, 1.231, 13.505], [3.434, 4.339, 21.908], [8.685, 9.912, 23.729], [8.688, 1.855, 23.677], [1.96, 6.332, 17.104], [8.643, 3.714, 20.114], [4.768, 8.452, 13.12], [1.684, 1.853, 23.679], [8.896, 7.64, 18.158], [5.184, 4.667, 23.722], [3.696, 0.785, 19.707], [5.214, 5.303, 20.133], [3.536, 5.072, 17.676], [1.685, 3.222, 22.203], [-0.063, 7.064, 21.713], [3.437, 7.065, 21.713], [1.689, 9.91, 23.724], [8.433, 4.842, 15.779], [8.689, 7.106, 23.67], [-0.39, 3.602, 17.987], [1.604, 3.66, 20.149], [-0.063, 1.812, 21.721], [2.423, 2.333, 16.204], [2.1, 8.063, 16.16], [8.685, 3.225, 22.202], [3.353, 4.75, 19.634], [3.434, 1.814, 21.721], [5.19, 8.476, 22.194], [8.879, 0.973, 19.527], [3.439, 0.56, 23.304], [3.442, 9.592, 21.91], [-0.211, 9.269, 18.08], [7.051, 10.228, 19.623], [-0.063, 4.34, 21.911], [8.943, 2.5, 11.641], [1.957, 10.419, 11.427], [7.244, 8.946, 18.18], [1.552, 8.202, 14.206], [8.569, 10.466, 14.276], [0.091, 3.119, 14.713], [1.707, 0.008, 16.736], [4.758, 2.893, 17.01], [8.235, 2.865, 14.289], [6.999, 10.15, 16.054], [8.507, 1.732, 16.448], [2.9, 1.883, 10.559], [5.074, 0.007, 11.75], [-0.22, 4.506, 16.213], [-0.077, 6.233, 17.543], [8.492, 7.108, 11.708], [4.076, 4.171, 14.694], [1.781, 0.091, 19.662], [8.196, 7.552, 16.069]]}, "run_times": ["melt and quench of 2 cells with the learned potential PET-MAD, 64 runs (163 atoms): 2,132 to 4,833 s each on 4 vCPUs (AMD EPYC, Intel Xeon).", "r²SCAN relaxation, 127 runs (163 atoms): 269 to 2,180 s each on 16 vCPUs (AMD EPYC, Intel Xeon).", "HSE06 single point, 4 runs (163 atoms): 701 to 1,604 s each on 16 vCPUs (AMD EPYC, Intel Xeon)."]}